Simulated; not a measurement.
{"formula": "Fr2KInSb2", "space_group": "Ibam", "property": "electric field gradients and quadrupole couplings", "method": {"name": "r²SCAN+rVV10", "program": "dft", "known_error": "In our tests on 74 crystals, 83 quadrupole couplings of various elements lay typically 10% from the measured ones, and within 25% four times in five, though small ones can be far off."}, "notes": ["The gradients are for atoms at rest. Vzz is the tensor's principal value of largest size. A coupling is the size of eQVzz/h, for the isotope's tabulated quadrupole moment Q (Stone, IAEA, INDC(NDS)-0833, 2021).", "Spin–orbit coupling is left out, which can move the gradients at and beside In and Sb. In our tests it moved some heavy elements' by next to nothing, and Bi's in Bi₂Se₃ by over half.", "We haven't compared a gradient at Fr with measurement, so the known error doesn't cover it.", "The remaining notes are on the crystal's structure and ground state.", "Nearly all the compounds of Fr from which the hull is built are copies of like elements' compounds, so a missing competing phase is likelier than usual.", "Without spin–orbit coupling, a narrow gap in r²SCAN+rVV10 of a compound of Sb, Te, Hg or Tl can be too wide as well as too narrow.", "With spin–orbit coupling a gap in r²SCAN+rVV10 is usually too narrow, so it needn't be nearer the real one than the gap without."], "structure": {"cell": {"a": 7.941, "b": 17.101, "c": 7.589}, "sites": [["Fr", "8j", 0.2594, 0.3276, 0], ["K", "4a", 0, 0, 0.25], ["In", "4b", 0.5, 0, 0.25], ["Sb", "8j", 0.1958, 0.5937, 0]], "relaxed_in": "r²SCAN+rVV10", "starting_structure": "a guess, made by putting other elements into another crystal's structure, with its cell estimated from like compounds, by learned potentials and a fit to DFT's volumes"}, "values": {"sites": {"Fr": {"Vzz_1e21_V_per_m2": -15.6, "asymmetry": 0.32}, "K": {"Vzz_1e21_V_per_m2": 2.25, "asymmetry": 0.78, "isotope": "39K", "quadrupole_coupling_size_MHz": 3.28, "highest_NQR_line_MHz": 1.79}, "In": {"Vzz_1e21_V_per_m2": -0.5, "asymmetry": 0.52, "isotope": "115In", "quadrupole_coupling_size_MHz": 9.25, "highest_NQR_line_MHz": 1.51}, "Sb": {"Vzz_1e21_V_per_m2": -25.5, "asymmetry": 0.16, "Vzz_axis": "at 88° to its shortest bond (to In)", "isotope": "121Sb", "quadrupole_coupling_size_MHz": 335, "highest_NQR_line_MHz": 100.0}}}, "ground_state": {"method": "r²SCAN+rVV10", "program": "dft", "energy_above_hull_meV_per_atom": 0, "magnetic_order": "none"}, "notes_on_the_results": {"notes": ["By Löwdin's projections, Sb's p orbital along the axis of Vzz holds 1.66 electrons, and the two across it 1.28 each on average. These counts move charge from anions to cations, so they compare only between sites with like neighbours, and to about 0.03 electron. In our tests such counts followed large changes of a gradient, but not always those of about 10%."]}, "run_times": {"this_property": ["r²SCAN+rVV10 single point with electric field gradients (12 atoms, 75 k-points): 1.7 min on 4 vCPUs (Intel Xeon).", "r²SCAN+rVV10 single point (12 atoms, 75 k-points): 97 s on 4 vCPUs (Intel Xeon).", "Together these used 13 vCPU-minutes."]}}